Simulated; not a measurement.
{"material": "amorphous SiO₂/largely crystalline HfO₂ with an oxide layer of 50% La and 50% Lu, at 3.6×10¹⁴ cations/cm²", "family": "thinner and thicker dipole layers between amorphous silica and largely crystalline hafnia", "design": {"dopant": "Lu", "codopant": "La", "share": 50, "cations": 4}, "added_cations_1e14_per_cm2": {"La": 1.81, "Lu": 1.81}, "method": "Learned potentials made this structure. NEP89 quenched the two films, and PET-MAD relaxed them, and then, with every mass set to 25 u, melted the middle of the stack at 5000 K, held it at 3200 K for 4.5 ps, cooled it to 1400 K in 9 ps and then to 100 K, and relaxed it. r²SCAN at 500 eV (PAW, Γ point, dipole correction) then relaxed it for up to 12 steps, towards 0.12 eV/Å. Atoms tagged 0 stayed where the potentials put them, and those tagged 2 moved as one body. The undoped stacks' and crystalline oxides' values were calculated beforehand in the DFT code, with the same PAW files. A threshold shift is the vacuum step of a blank, which is the same stack with a layer of HfO₂, less this stack's. The blank's layer has as many cations as this one. What HSE06 adds to the blank is taken from a blank with eight. No cell was tested for whether bonds still join the silica to the hafnia.", "check_against_measurements": "At this dose the method failed its check. With La, Al and Y, mean shifts from the blank were 0.165 V off, where predicting no shift gives 0.166, though the three came out in the measured order. From the stack with no layer, which wasn't the check's zero, they were 0.05 V off. The measured values were interpolated or scaled from other doses, and the other elements and quantities are unchecked at this one. Measured with La alone, in other stacks: −55 mV for each 10¹⁴/cm² (Suarez-Segovia et al., IEEE Electron Device Letters), and −0.35 V from a cap of unknown dose (Sato et al., VLSI Symposium 2008). No measured shift was compared for Lu.", "limits": "There is no silicon channel, gate metal or fixed charge, and the layer was put at the interface by hand. The potentials have no explicit long-range electrostatics. PET-MAD's energies favour large dipoles more than r²SCAN's do, so it probably exaggerates differences between layers. The slab's free faces can set its gap. The melt's height is fixed by an assumed volume for each oxide, which the added thickness mostly repeats.", "note": "This is one small glass. Its step scatters from glass to glass by 0.6 to 1.2 V, depending on the layer, so only the mean of many is a prediction. A state's shares are as the DFT code divides it among the atoms, and another division would give other shares.", "zero_of_the_shifts": "The blank only adds HfO₂ to HfO₂, which should shift nothing, yet its vacuum step lies 0.21 ± 0.05 V from that of the stack with no layer, for an unknown cause. So the zero of these shifts is unsure by about that much, and those from the blank were mostly more negative than the measured ones.", "threshold_shift_of_all_cells_V": {"mean": -0.319, "standard_error": 0.07, "cells": 128, "mean_from_the_stack_with_no_layer": -0.106}, "r2SCAN": {"vacuum_step_hafnia_less_silica_eV": -1.957, "slab_gap_eV": 3.677, "highest_filled_state_shares": {"O": 0.91, "Si": 0.03, "Hf": 0.0, "Lu": 0.07, "La": 0.0}, "lowest_empty_state_shares": {"O": 0.39, "Si": 0.0, "Hf": 0.6, "Lu": 0.0, "La": 0.0}, "threshold_shift_V": 0.342, "largest_force_left_eV_per_angstrom": 0.08, "dopants": {"La": {"effective_coordination_number": 4.35, "oxygen_bond_angstrom": 2.384, "share_of_its_oxygens_on_Si": 0.44, "share_of_its_oxygens_on_Hf": 0.67}, "Lu": {"effective_coordination_number": 5.19, "oxygen_bond_angstrom": 2.199, "share_of_its_oxygens_on_Si": 0.8, "share_of_its_oxygens_on_Hf": 0.3}}, "Si_O_Si_bridges": 42, "oxygens_on_one_Si": 12, "O_O_bonds": 0}, "structure_from_the_learned_potentials": {"cell_angstrom": [10.5, 10.5, 28.0], "elements": "O O Si O O O O Si O O O Si O O O Si O Si Si O O O O O O O Si O Si Si O O O Si O O Si O Si O Si O O O O Si O O Si O Si O O O O Si O O Si O O Si Si O O Si Si O Si Si O O O O Hf O O O O O O O O O Hf Hf O Hf Hf O O Hf O Hf O O O Hf O Hf Hf O O O O O O Hf Hf O O O Hf Hf O O Hf O Hf O O Hf O O O Hf O O O O Hf Hf O Hf O O O Hf O O O O Hf Hf O O Lu La Lu O O La O O", "tags": "1000100110000110010010110010011010101111100110011111001110000100111100112212111222122212111221121121212122212211121212112222122111122211211121211111111111", "positions_angstrom": [[6.24, 8.55, 9.924], [10.329, 9.98, 5.491], [3.38, 1.358, 6.194], [6.757, 5.049, 8.388], [1.92, 6.891, 10.63], [6.169, 8.656, 5.691], [4.841, 9.188, 7.874], [4.361, 10.076, 15.344], [6.12, 4.794, 13.463], [3.032, 5.545, 5.266], [8.821, 7.913, 5.567], [7.364, 7.682, 6.235], [7.902, 3.769, 6.419], [8.507, 7.234, 10.177], [2.774, 2.458, 10.315], [0.332, 0.782, 6.31], [10.494, 8.426, 7.6], [3.976, 2.19, 9.237], [10.331, 9.633, 8.689], [9.469, 2.91, 8.416], [7.448, 1.992, 9.708], [4.723, 3.605, 9.016], [4.72, 6.555, 8.937], [4.989, 1.17, 9.97], [10.488, 4.592, 6.711], [1.016, 7.548, 5.301], [8.933, 2.65, 9.928], [3.54, 8.05, 5.929], [9.413, 3.357, 6.855], [7.441, 5.689, 13.815], [9.33, 1.365, 13.471], [0.295, 0.471, 7.913], [8.902, 3.874, 10.963], [10.304, 8.426, 5.969], [2.111, 9.138, 12.156], [1.853, 0.997, 5.874], [2.094, 8.519, 10.687], [5.672, 9.271, 14.871], [6.355, 1.467, 10.799], [6.122, 2.678, 11.871], [2.531, 3.108, 11.784], [9.912, 2.078, 5.987], [6.963, 6.157, 5.931], [5.623, 5.119, 10.912], [0.849, 4.937, 9.234], [3.625, 4.202, 6.032], [1.872, 6.428, 7.432], [0.882, 9.278, 9.868], [7.729, 8.334, 9.324], [3.552, 8.726, 10.012], [5.412, 5.085, 9.312], [1.702, 2.173, 12.801], [3.558, 1.579, 7.801], [3.666, 2.724, 5.343], [6.894, 0.216, 11.606], [4.821, 8.205, 9.187], [3.768, 0.964, 14.809], [4.324, 0.111, 5.727], [2.386, 6.914, 5.948], [5.187, 4.408, 6.4], [7.48, 7.823, 7.834], [9.039, 7.191, 11.718], [4.714, 9.126, 6.272], [2.556, 3.998, 7.256], [7.794, 6.663, 12.598], [0.959, 5.612, 10.713], [5.452, 4.096, 12.164], [1.445, 4.349, 11.652], [6.7, 4.818, 6.777], [1.29, 4.928, 7.668], [8.241, 4.554, 16.977], [8.786, 9.638, 9.312], [6.425, 5.674, 22.669], [1.175, 8.428, 20.909], [4.73, 5.802, 18.382], [1.167, 5.701, 20.718], [8.039, 9.158, 16.937], [3.863, 3.788, 12.443], [10.112, 6.967, 15.218], [4.679, 8.43, 20.897], [4.678, 0.455, 20.712], [6.426, 0.424, 22.665], [6.673, 6.893, 18.13], [2.923, 5.676, 22.663], [9.928, 9.548, 21.206], [8.173, 1.711, 22.302], [4.568, 7.288, 16.888], [8.174, 6.96, 22.299], [0.974, 0.346, 18.518], [4.971, 4.577, 16.861], [1.217, 4.94, 16.69], [4.675, 1.713, 22.296], [4.674, 3.179, 20.907], [4.942, 0.647, 18.654], [6.45, 4.48, 19.038], [9.925, 8.113, 22.734], [7.118, 6.596, 15.144], [8.148, 0.109, 18.55], [6.423, 8.116, 22.721], [3.075, 8.603, 17.41], [4.675, 6.965, 22.291], [6.357, 9.718, 19.088], [6.423, 2.865, 22.73], [10.454, 3.144, 15.189], [1.171, 3.176, 20.906], [9.922, 5.671, 22.669], [8.181, 8.425, 20.909], [6.494, 3.202, 17.296], [9.92, 4.295, 21.199], [9.922, 2.863, 22.727], [2.724, 6.996, 18.542], [9.99, 4.565, 19.142], [8.269, 5.741, 18.625], [2.922, 4.296, 21.199], [9.826, 9.664, 19.163], [2.928, 8.115, 22.72], [9.928, 8.464, 16.434], [9.928, 0.423, 22.678], [9.854, 5.048, 15.813], [10.208, 10.126, 15.286], [2.922, 2.864, 22.726], [2.928, 9.548, 21.195], [8.18, 0.449, 20.721], [4.676, 5.7, 20.714], [9.84, 6.797, 17.839], [1.173, 1.712, 22.298], [2.929, 0.424, 22.663], [2.956, 4.496, 18.981], [3.01, 9.101, 15.381], [1.912, 1.676, 17.501], [9.321, 1.521, 15.51], [6.425, 4.297, 21.201], [8.171, 3.172, 20.906], [1.172, 6.962, 22.298], [1.119, 9.14, 17.358], [4.692, 9.973, 17.012], [8.172, 5.7, 20.717], [1.245, 5.552, 18.586], [6.807, 1.681, 18.654], [3.002, 9.979, 18.996], [1.17, 0.453, 20.717], [4.699, 2.156, 17.41], [6.432, 9.548, 21.196], [6.386, 7.987, 16.299], [9.54, 8.615, 12.231], [9.684, 1.128, 17.596], [10.019, 3.223, 12.622], [2.95, 3.095, 16.213], [8.894, 0.047, 11.839], [7.491, 2.052, 15.978], [8.744, 4.714, 14.059], [1.633, 10.454, 13.791], [10.219, 6.073, 11.644], [9.882, 1.597, 10.77]]}, "structure_after_r2SCAN": {"cell_angstrom": [10.5, 10.5, 28.0], "elements": "O O Si O O O O Si O O O Si O O O Si O Si Si O O O O O O O Si O Si Si O O O Si O O Si O Si O Si O O O O Si O O Si O Si O O O O Si O O Si O O Si Si O O Si Si O Si Si O O O O Hf O O O O O O O O O Hf Hf O Hf Hf O O Hf O Hf O O O Hf O Hf Hf O O O O O O Hf Hf O O O Hf Hf O O Hf O Hf O O Hf O O O Hf O O O O Hf Hf O Hf O O O Hf O O O O Hf Hf O O Lu La Lu O O La O O", "tags": "1000100110000110010010110010011010101111100110011111001110000100111100112212111222122212111221121121212122212211121212112222122111122211211121211111111111", "positions_angstrom": [[6.237, 8.519, 9.928], [10.329, 9.98, 5.491], [3.38, 1.358, 6.194], [6.757, 5.049, 8.388], [1.96, 6.802, 10.566], [6.169, 8.656, 5.691], [4.841, 9.188, 7.874], [4.536, 9.624, 15.106], [6.212, 4.636, 13.461], [3.032, 5.545, 5.266], [8.821, 7.913, 5.567], [7.364, 7.682, 6.235], [7.902, 3.769, 6.419], [8.493, 7.171, 10.148], [2.853, 2.398, 10.346], [0.332, 0.782, 6.31], [10.494, 8.426, 7.6], [4.026, 2.16, 9.229], [10.331, 9.633, 8.689], [9.469, 2.91, 8.416], [7.505, 1.895, 9.686], [4.723, 3.605, 9.016], [4.722, 6.539, 8.935], [5.05, 1.108, 9.896], [10.488, 4.592, 6.711], [1.016, 7.548, 5.301], [8.972, 2.58, 9.918], [3.54, 8.05, 5.929], [9.413, 3.357, 6.855], [7.596, 5.442, 13.744], [9.545, 1.05, 13.377], [0.295, 0.471, 7.913], [8.928, 3.746, 11.012], [10.304, 8.426, 5.969], [2.112, 8.976, 12.13], [1.853, 0.997, 5.874], [2.092, 8.427, 10.638], [5.818, 8.766, 14.645], [6.395, 1.386, 10.763], [6.113, 2.604, 11.803], [2.612, 3.057, 11.806], [9.912, 2.078, 5.987], [6.963, 6.157, 5.931], [5.646, 5.092, 10.917], [0.862, 4.859, 9.225], [3.625, 4.202, 6.032], [1.872, 6.428, 7.432], [0.866, 9.227, 9.872], [7.721, 8.294, 9.326], [3.534, 8.703, 9.969], [5.419, 5.077, 9.314], [1.843, 2.103, 12.855], [3.558, 1.579, 7.801], [3.666, 2.724, 5.343], [6.938, 0.154, 11.599], [4.822, 8.188, 9.173], [4.006, 0.558, 14.626], [4.324, 0.111, 5.727], [2.386, 6.914, 5.948], [5.187, 4.408, 6.4], [7.48, 7.823, 7.834], [9.054, 7.064, 11.674], [4.714, 9.126, 6.272], [2.556, 3.998, 7.256], [7.845, 6.47, 12.554], [1.0, 5.524, 10.695], [5.499, 4.032, 12.139], [1.497, 4.266, 11.644], [6.7, 4.818, 6.777], [1.29, 4.928, 7.668], [8.324, 4.025, 16.784], [8.789, 9.603, 9.328], [6.573, 5.153, 22.449], [1.323, 7.907, 20.688], [4.876, 5.336, 18.161], [1.315, 5.179, 20.497], [8.188, 8.737, 16.759], [3.918, 3.761, 12.476], [10.412, 6.568, 14.939], [4.827, 7.909, 20.676], [4.826, -0.066, 20.492], [6.574, -0.097, 22.444], [6.768, 6.41, 18.0], [3.071, 5.154, 22.443], [10.076, 9.027, 20.986], [8.322, 1.19, 22.081], [4.707, 6.823, 16.693], [8.322, 6.439, 22.078], [1.093, -0.169, 18.249], [5.087, 4.102, 16.646], [1.41, 4.497, 16.479], [4.823, 1.192, 22.075], [4.822, 2.657, 20.686], [5.082, 0.139, 18.443], [6.574, 3.966, 18.83], [10.073, 7.592, 22.513], [7.444, 6.287, 15.143], [8.294, -0.366, 18.355], [6.571, 7.594, 22.5], [3.208, 8.124, 17.163], [4.823, 6.444, 22.07], [6.505, 9.202, 18.87], [6.571, 2.344, 22.51], [10.51, 2.807, 15.092], [1.319, 2.654, 20.685], [10.07, 5.15, 22.449], [8.329, 7.904, 20.688], [6.595, 2.7, 17.093], [10.068, 3.774, 20.978], [10.07, 2.342, 22.506], [2.876, 6.499, 18.325], [10.137, 4.104, 18.92], [8.36, 5.21, 18.399], [3.07, 3.775, 20.978], [9.977, 9.158, 18.939], [3.076, 7.593, 22.5], [10.053, 8.017, 16.15], [10.076, -0.099, 22.458], [9.991, 4.728, 15.691], [10.331, 9.766, 15.184], [3.071, 2.343, 22.506], [3.076, 9.026, 20.975], [8.329, -0.072, 20.5], [4.824, 5.179, 20.493], [9.87, 6.233, 17.452], [1.321, 1.19, 22.078], [3.078, -0.098, 22.442], [3.075, 3.96, 18.77], [3.147, 8.712, 15.179], [1.97, 0.993, 16.979], [9.442, 1.158, 15.403], [6.573, 3.775, 20.98], [8.32, 2.65, 20.686], [1.32, 6.441, 22.077], [1.228, 8.574, 17.152], [4.889, 9.475, 16.784], [8.32, 5.178, 20.497], [1.428, 5.052, 18.377], [6.923, 1.179, 18.439], [3.142, 9.49, 18.754], [1.319, -0.068, 20.497], [4.771, 1.684, 17.276], [6.58, 9.026, 20.975], [6.513, 7.635, 16.205], [9.523, 8.474, 12.232], [9.803, 0.727, 17.491], [10.122, 2.992, 12.592], [3.085, 2.658, 15.991], [8.952, -0.111, 11.691], [7.565, 1.535, 15.781], [8.873, 4.434, 13.927], [1.74, 10.291, 13.754], [10.249, 5.987, 11.572], [9.96, 1.508, 10.694]]}, "run_times": ["melt and quench of 2 cells with the learned potential PET-MAD, 64 runs (154 atoms): 2,233 to 4,545 s each on 4 vCPUs (AMD EPYC, Intel Xeon).", "r²SCAN relaxation, 128 runs (154 atoms): 103 to 852 s each on 16 vCPUs (AMD EPYC, Intel Xeon).", "HSE06 single point, 4 runs (154 atoms): 422 to 694 s each on 16 vCPUs (AMD EPYC)."]}